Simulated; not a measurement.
{"formula": "Ba2LaSbO6", "space_group": "Pn-3", "property": "band gap", "method": {"name": "HSE06, without phonons or spin–orbit coupling, but for the values that name the coupling", "program": "dft", "known_error": "In our tests on crystals other than halides to which it gave 4 to 6 eV, HSE06 missed 14 measured band gaps by 0.4 eV on average, nearly always too narrow, and 28 edges of absorption by as much, either way."}, "notes": ["The change that spin–orbit coupling makes to the gap is from HSE06 made self-consistent with it."], "caution": "The crystal's structure or ground state is in some doubt; see the notes after the results.", "values": {"band_gap_eV": 5.81, "gap_type": "direct", "valence_top_at": "Γ", "conduction_bottom_at": "Γ", "least_direct_gap_eV": 5.81, "band_gap_with_spin_orbit_eV": 5.81, "least_direct_gap_with_spin_orbit_eV": 5.81}, "structure": {"origin_choice": 2, "cell": {"a": 8.659}, "sites": [["Ba", "2a", 0.25, 0.25, 0.25], ["Ba", "6d", 0.25, 0.75, 0.75], ["La", "4b", 0, 0, 0], ["Sb", "4c", 0.5, 0.5, 0.5], ["O", "24h", 0.0165, 0.518, 0.7709]], "relaxed_in": "r²SCAN", "starting_structure": "a calculated one from the Materials Project"}, "ground_state": {"method": "r²SCAN", "program": "dft", "energy_above_hull_meV_per_atom": 7, "band_gap_eV": 4.92, "band_gap_with_spin_orbit_eV": 4.93, "magnetic_order": "none"}, "notes_on_the_results": {"notes": ["The remaining notes are on the crystal's structure and ground state.", "The crystal lies 7 meV per atom above another structure of this formula, one from the Materials Project in space group R-3."]}, "run_times": {"this_property": ["HSE06 single point with band energies (40 atoms, 3×3×3 k-mesh, bands at 3 k-points): 21 s on 32 vCPUs (AMD EPYC).", "HSE06 single point (40 atoms, 2×2×2 k-mesh): 34 s on 16 vCPUs (Intel Xeon).", "HSE06+SOC single point (40 atoms, 2×2×2 k-mesh): 2.0 min on 32 vCPUs (Intel Xeon).", "Together these used 85 vCPU-minutes."]}}